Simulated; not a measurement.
{"formula": "Sc8Mg", "space_group": "Fmmm", "property": "electric field gradients and quadrupole couplings", "method": {"name": "r²SCAN", "program": "dft", "known_error": "In our tests on 74 crystals, none a known magnet or with a U, 83 quadrupole couplings lay typically 10% from the measured ones, but small ones can be far off, and in four salts with nearly degenerate d orbitals Fe's Mössbauer splittings were mostly 1.6 to 3 times too large."}, "notes": ["The gradients are for atoms at rest. Vzz is the tensor's principal value of largest size. A coupling is the size of eQVzz/h, for the isotope's tabulated quadrupole moment Q (Stone, IAEA, INDC(NDS)-0833, 2021). A site's number counts its element's sites in the structure's order.", "The gradients are those of the magnetic state, whose order, uneven filling of the orbitals or slight distortion can give a site a gradient or an asymmetry that the structure's symmetry forbids. Where it makes a site's atoms differ, the largest is given. An NQR line leaves out the hyperfine field of that order, which would split it.", "The remaining notes are on the crystal's structure and ground state.", "r²SCAN can give a metal moments that are too large, or that the real one lacks, and can choose the wrong order."], "caution": "Some of these results are doubtful; see the notes after them.", "structure": {"cell": {"a": 4.748, "b": 13.173, "c": 14.29}, "sites": [["Sc", "8h", 0, 0.3316, 0], ["Sc", "8i", 0, 0, 0.3299], ["Sc", "16m", 0, 0.1689, 0.1665], ["Mg", "4a", 0, 0, 0]], "relaxed_in": "r²SCAN", "starting_structure": "a calculated one from the Alexandria database"}, "values": {"sites": {"Sc1": {"Vzz_1e21_V_per_m2": 0.9, "asymmetry": 0.58, "Vzz_axis": "along b", "isotope": "45Sc", "quadrupole_coupling_size_MHz": 4.81, "highest_NQR_line_MHz": 0.994}, "Sc2": {"Vzz_1e21_V_per_m2": -0.2, "asymmetry": 0.52, "Vzz_axis": "along b", "isotope": "45Sc", "quadrupole_coupling_size_MHz": 1.06, "highest_NQR_line_MHz": 0.221}, "Sc3": {"Vzz_1e21_V_per_m2": 0.83, "asymmetry": 0.26, "Vzz_axis": "at 52° to its shortest bond (to Sc)", "isotope": "45Sc", "quadrupole_coupling_size_MHz": 4.44, "highest_NQR_line_MHz": 0.945}, "Mg": {"Vzz_1e21_V_per_m2": -0.23, "asymmetry": 0.2, "isotope": "25Mg", "quadrupole_coupling_size_MHz": 1.12, "highest_NQR_line_MHz": 0.334}}}, "ground_state": {"method": "r²SCAN", "program": "dft", "energy_above_hull_meV_per_atom": 63, "magnetic_order": "ferrimagnetic"}, "notes_on_the_results": {"notes": ["At Mg, a coarser mesh of k-points may change the gradient by up to a quarter, or by 0.04 × 10²¹ V/m² where it is small.", "The remaining notes are on the crystal's structure and ground state.", "The crystal's relaxation began in space group I4/mmm with 9 atoms in the primitive cell, and didn't keep that symmetry.", "Against the structure on which the magnetic orders were first compared, the lowest one's relaxation strains the crystal by up to 5.8%."]}, "run_times": {"this_property": ["r²SCAN single point with electric field gradients, 2 runs (9 atoms, spin-polarised): 66 s (900 k-points) and 1.8 min (2,187 k-points) on 16 vCPUs (AMD EPYC)."]}}